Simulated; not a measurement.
{"step": "SiH2Cl2* → SiH2Cl* + Cl*", "face": "Mo(321)", "about": "Part of a network of reactions for the thermal atomic layer deposition of Mo on itself. The slab was cut from the crystal at rev-vdW-DF2's lattice (a = 3.149 Å), and is 8.2 Å thick, with its lowest 45% of atoms held. It has narrow (110) terraces, between close-packed steps. In rev-vdW-DF2's tests of this slab with Cl, CO and an adatom, a finer k-mesh than the energies' moved an energy of adsorption by up to 0.02 eV (0.9%), a wider cell (where the site was the same) by 0.010 eV (0.5%), and more held layers by 0.007 eV (0.4%), where the percentages are of those energies' mean size.", "method": "Plane-wave PAW DFT in our DFT code. rev-vdW-DF2 made the structures and vibrations, from starts that learned potentials proposed, and r²SCAN+rVV10, optB88-vdW and RPBE are single points on those structures. optB88-vdW is close kin to rev-vdW-DF2, so their agreement shows little, and RPBE has no dispersion, so it binds large fragments too weakly. A star marks what is adsorbed. Each fragment is alone in its cell on a clean face, where a film that grows is crowded and rough. Energies are electronic, with no zero-point energy unless they say so. The slab is Mo66, with its lowest 30 atoms held, in a cell of 1.11 nm² by 27.5 Å, with a dipole correction. Its k-mesh is 2×2 shifted for structures and 3×3 for energies, which are extrapolated from a Gaussian smearing of 0.2 eV. Each energy had a search for lower electronic states. rev-vdW-DF2's also tested for a magnet, and the other methods have spin only where it found one. Wavenumbers are with the slab held still, so by the reduced mass the stretch of a bond to one of its atoms is too low, by up to about half where that atom is much the lighter. Reactants and products are each at their lowest found, and apart, from runs that aren't among those timed here. For a metal complex that any cycle doses, a whole silane, H2, O2, O3 and N2O, that is only among the forms in which it lands from the gas. Free molecules and solids were relaxed in rev-vdW-DF2 too, in cells and meshes of their own, and each method has one cutoff for them and the slab. Atoms count as bonded within 1.22 times the sum of their covalent radii plus 0.1 Å, and hollows of different stacking aren't told apart.", "search": "The learned potential PET-MAD began 18 scans and 40 guesses with the bonds half made, and refined the lowest, which it also tried at 24 other places. Another learned potential climbed from 32 copies of the lowest tops. DFT tried 2 of the lowest paths, and a lower one may exist. Moves between sites and conformers are taken to be faster than the step. One calculator jumped between all these structures, which is the likely cause of any warning on its trajectory's energy.", "known_errors": ["Against 15 barriers of small molecules on Ru, Rh, Ir and NiAl, derived from measurements (three are those of functionals that match molecular beams, one of them RPBE), the mean absolute error was 0.41 eV (46% of the mean size) in rev-vdW-DF2, 0.50 (55%) in r²SCAN+rVV10, 0.35 (39%) in optB88-vdW and 0.16 (18%) in RPBE. On average rev-vdW-DF2 put the 7 from the gas 0.56 eV (77%) too low, the 5 splittings on the surface 0.29 eV (31%) too low and the 3 recombinations 0.28 eV (22%) too high. In rev-vdW-DF2, 29 differences between them of over 0.2 eV (0.87 on average) were 58% off, and 86% had the right sign. So rev-vdW-DF2 missed our pass mark (0.2 eV and 25%, with differences under 50% off and 85% right in sign). RPBE met it. Trends between faces are barely tested. No measured case had a halogen, a precursor or a large ligand, or was on Mo or a silicide.", "A random 162 steps were searched again on PET-MAD alone, about three times as hard and from another seed. In rev-vdW-DF2 its top was over 0.1 eV lower (about 14% of a typical barrier) in 24, and that much higher in 11. Only 10 of the lower ones were converged saddles that lead to the products, and those were at most 0.5 eV lower.", "As a test of the program alone, VASP made r²SCAN+rVV10 single points on the same structures for 1099 steps of smaller fragments without spin. Its barriers differed from our DFT code's by a mean 0.004 eV (0.6% of their mean size), and by at most 0.03."], "outcome": "The top is a saddle that was converged on DFT's forces, with a negative curvature along its mode. DFT relaxations from its two sides gave the structures before and after it. Those could stop at 0.05 eV/Å, so either may be a shelf and no true minimum. The saddle's mode hardly changes the reacting Si–Cl distance, so it's mainly another motion, such as a turn, a slide or an approach to the slab.", "top_above_the_reactants_eV": {"rev-vdW-DF2": 0.06, "r²SCAN+rVV10": 0.1, "optB88-vdW": 0.1, "RPBE": 0.18, "range": "0.12 eV, 109% of their mean size (0.04 eV without RPBE)"}, "top_above_the_free_molecule_eV": {"rev-vdW-DF2": -0.77, "r²SCAN+rVV10": -0.87, "optB88-vdW": -0.77, "RPBE": 0.24, "range": "1.11 eV, 168% of their mean size (0.10 eV without RPBE)", "signs": "differ, but only by RPBE's"}, "reaction_energy_eV": {"rev-vdW-DF2": -3.46, "r²SCAN+rVV10": -3.81, "optB88-vdW": -3.27, "RPBE": -3.41, "range": "0.54 eV, 15% of their mean size (0.54 eV without RPBE)", "signs": "agree"}, "rates": {"about": "By transition-state theory, at kT/h over the highest in free energy of the top and the two sides, with no tunnelling, diffusion or count of equivalent paths. Where two fragments meet, a constant is per site, and is to be multiplied by both coverages. The adsorbate's atoms vibrate harmonically on a rigid slab, with imaginary modes and those under 50 cm⁻¹ raised to that, which understates the entropy of what is loosely bound.", "°C": [200, 300, 400], "forward": {"rev-vdW-DF2_zero_point_change_to_the_top_eV": -0.06, "rev-vdW-DF2_prefactor_over_the_top_at_300_°C_per_s": "4.5e+12", "log10_rate_constant_per_s": {"rev-vdW-DF2": [12.6, 12.6, 12.7], "r²SCAN+rVV10": [12.2, 12.3, 12.4], "optB88-vdW": [12.2, 12.3, 12.4], "RPBE": [11.4, 11.7, 11.8], "range": [1.2, 0.9, 0.9], "range_without_RPBE": [0.4, 0.3, 0.3]}}, "backward": {"rev-vdW-DF2_zero_point_change_to_the_top_eV": -0.01, "rev-vdW-DF2_prefactor_over_the_top_at_300_°C_per_s": "2.5e+13", "log10_rate_constant_per_s": {"rev-vdW-DF2": [-24.1, -17.5, -12.9], "r²SCAN+rVV10": [-28.2, -20.9, -15.7], "optB88-vdW": [-22.4, -16.1, -11.7], "RPBE": [-24.7, -18.0, -13.3], "range": [5.8, 4.8, 4.0], "range_without_RPBE": [5.8, 4.8, 4.0]}}, "from_the_gas": {"about": "Of an ideal gas that is trapped at every collision, and then either leaves or takes this step, on 15 sites a nm².", "collisions_per_site_and_s_at_10_Pa": [8000.0, 7300.0, 6700.0], "log10_chance_per_collision": {"rev-vdW-DF2": [0.0, 0.0, 0.0], "r²SCAN+rVV10": [0.0, 0.0, 0.0], "optB88-vdW": [0.0, 0.0, 0.0], "RPBE": [-5.9, -5.4, -5.0], "range": [5.9, 5.4, 5.0], "range_without_RPBE": [0.0, 0.0, 0.0]}}}, "in_rev-vdW-DF2": {"apart": {"SiH2Cl2*": "Cl to 1 Mo (×2)", "Cl*": "Cl to 2 Mo", "SiH2Cl*": "Si to 6 Mo; H to 1 Mo (×2)"}, "along_the_path": {"before": {"eV_against_the_top_on_the_structures_mesh": -0.06, "parting_Si2–Cl5_Å": 2.1, "bonded": "Cl to 1 Mo (×2)"}, "top": {"eV_against_the_top_on_the_structures_mesh": 0.0, "parting_Si2–Cl5_Å": 2.14, "bonded": "Cl to 1 Mo (×2)"}, "after": {"eV_against_the_top_on_the_structures_mesh": -4.58, "parting_Si2–Cl5_Å": 4.05, "bonded": "Cl to 2 Mo; Si to 6 Mo; H to 3 Mo; Cl to 3 Mo"}}, "at_the_top": {"bonds_to_the_slab_Å": {"Cl1–Mo(s)": [2.63], "Cl5–Mo(s)": [2.64]}, "own_bonds_Å": {"Cl1–Si2": 2.12, "Si2–H3": 1.53, "Si2–H4": 1.49, "Si2–Cl5": 2.14}, "bader_charge_e": -0.25, "bader_charges_e": {"Cl1": -0.75, "Si2": 2.49, "H3": -0.62, "H4": -0.62, "Cl5": -0.75}, "work_function_eV": {"clean": 4.45, "with_it": 4.04}, "d_band_centre_of_the_bonded_atoms_when_clean_eV": -0.15, "largest_move_of_a_slab_atom_Å": 0.13, "wavenumbers_cm-1": "145i 26 42 47 112 130 146 342 387 431 524 728 758 1709 2134", "structure_Å": "Cl1 0.00 0.00 2.48; Si2 -0.61 2.03 2.33; H3 0.04 2.76 1.15; H4 -0.24 2.56 3.67; Cl5 -2.74 2.05 2.41; Mo(s) -0.62 -0.91 0.09; Mo(s) -2.69 0.96 0.01"}}, "notes": ["SiH2Cl2* is taken as it lands from the gas, with no full bond from its Si to the slab. A form with one may be much lower, and may be the one in which it lands on another face.", "Past the top further bonds part, to give SiH* + 2 Cl* + H*, so the path doesn't end at the equation's products, and any backward rate follows only from detailed balance."], "doubts": ["Some of these results are doubtful; see the notes after them."], "notes_on_the_results": {"doubts": ["On PET-MAD the molecule broke as it landed in 98 of 112 tries, so it probably also has a faster way to split than this one."]}, "run_times": ["a search for a fragment's poses with the learned potential PET-MAD (71 atoms): 873 s on 16 vCPUs (Intel Xeon).", "a search for a step's saddles with the learned potential PET-MAD (71 atoms): 1,606 s on 16 vCPUs (Intel Xeon).", "rev-vdW-DF2 search for a saddle and its ends in our DFT code, with the learned potential PET-MAD choosing the steps, 2 runs (71 atoms): 171 to 1,312 s each on 16 vCPUs (AMD EPYC, Intel Xeon).", "rev-vdW-DF2 relaxation of a slab in our DFT code (66 atoms): 29 s on 16 vCPUs (AMD EPYC).", "rev-vdW-DF2 single point on a slab in our DFT code, with a search for lower electronic states, 3 runs (66 to 71 atoms): 27 to 326 s each on 16 vCPUs (AMD EPYC).", "r²SCAN+rVV10 single point on a slab in our DFT code, with a search for lower electronic states, 2 runs (66 to 71 atoms): 166 to 185 s each on 16 vCPUs (AMD EPYC).", "optB88-vdW single point on a slab in our DFT code, with a search for lower electronic states, 2 runs (66 to 71 atoms): 40 to 56 s each on 16 vCPUs (AMD EPYC).", "RPBE single point on a slab in our DFT code, with a search for lower electronic states, 2 runs (66 to 71 atoms): 35 to 62 s each on 16 vCPUs (AMD EPYC, Intel Xeon).", "searches for saddles and their ends with a learned potential, and not DFT (71 atoms): 13 s on one shared H100.", "rev-vdW-DF2 force constants of an adsorbate by finite differences in our DFT code (71 atoms): 424 s on 16 vCPUs (AMD EPYC)."]}